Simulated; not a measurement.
{"formula": "Ba3InS4Cl", "space_group": "I4/mcm", "property": "relaxed structure and ground state", "method": {"name": "PBEsol", "program": "VASP 6.6.1", "in_general": "The crystal is relaxed with density functional theory in VASP, a plane-wave PAW code, using PBEsol, a GGA functional, with spin. DFT starts from a learned potential's guess (PET-MAD or PET-OMat) where that lies near the starting structure, and from the starting structure too where the guess goes far. A few collinear magnetic orders are tried wherever a moment survives, and the relaxation keeps the starting symmetry unless such an order lowers it. All this is at 0 K, for perfectly ordered crystals, without zero-point energy, spin–orbit coupling, a Hubbard U or long-range dispersion forces. VASP gives the energies, forces and stresses, and our own optimiser moves the atoms and the cell, with the stress corrected for the finite cutoff."}, "structure": {"cell": {"a": 8.258, "c": 14.322}, "sites": [["Ba", "4a", 0, 0, 0.25], ["Ba", "8h", 0.1528, 0.6528, 0], ["In", "4b", 0, 0.5, 0.25], ["S", "16l", 0.1608, 0.6608, 0.3581], ["Cl", "4c", 0, 0, 0]], "relaxed_in": "PBEsol", "starting_structure": "a measured one from the Crystallography Open Database", "before_relaxation": {"space_group": "I4/mcm", "cell": {"a": 8.361, "c": 14.381}, "sites": [["Ba", "4a", 0, 0, 0.25], ["Ba", "8h", 0.1543, 0.6543, 0], ["In", "4b", 0, 0.5, 0.25], ["S", "16l", 0.1579, 0.6579, 0.3578], ["Cl", "4c", 0, 0, 0]]}}, "values": {"volume_Å3_per_atom": 27.13, "density_g_per_cm3": 4.7, "formation_energy_eV_per_atom": -1.844, "band_gap_eV": 2.71, "least_direct_gap_eV": 2.86, "magnetic_order": "none"}, "measured": ["Measured at an unlisted temperature: a = 8.361 Å and c = 14.381 Å (Pan et al., Journal of Solid State Chemistry, 2014; COD 1562238). The relaxed volume is 2.9% smaller. In the measured cell, the relaxed fractional coordinates put every atom within 0.04 Å of its measured place."], "notes_on_the_results": {"notes": ["Relaxed Ba₃InS₄Cl: space group I4/mcm, 18 atoms in the primitive cell, 27.13 Å³ per atom, 4.70 g/cm³", "Neighbours: Ba1 has 8 S at 3.46 Å and 2 Cl at 3.58 Å. Ba2 has 6 S (2 at 2.98 and 4 at 3.29 Å) and 2 Cl at 3.13 Å. In has 4 S at 2.43 Å [InS₄ tetrahedron, angles 101 to 114°]. S has 1 In at 2.43 Å and 5 Ba (1 at 2.98, 2 at 3.29 and 2 at 3.46 Å). Cl has 6 Ba (4 at 3.13 and 2 at 3.58 Å). The shortest Ba–Ba distance is 3.57 Å.", "Formation energy: −1.844 eV per atom, from bcc Ba (space group Im-3m), tetragonal In (space group I4/mmm), orthorhombic S₈ (space group Fddd) and Cl₂ molecules.", "Magnetism: no moments survive from a start with parallel spins.", "Band gap (PBEsol): 2.71 eV, indirect, from Γ to the zone-boundary point k = (0, 0, 1). The least direct gap is 2.86 eV, at the zone-boundary point k = (0, 0, 1). Here k is in the reciprocal axes of the conventional cell."]}, "run_times": {"this_calculation": ["VASP, PBEsol single point, 2 runs (18 atoms): 54 s (75 k-points) and 63 s (16 k-points, spin-polarised, light settings) on 32 vCPUs (AMD EPYC).", "The learned potential PET-OMat, finite-difference Hessian to precondition DFT's relaxation (18 atoms): 15 s on 4 vCPUs (AMD EPYC).", "VASP, PBEsol relaxation (18 atoms, 16 k-points, 4 steps): 2.2 min on 32 vCPUs (AMD EPYC).", "VASP, PBEsol single point with band energies (18 atoms, 3×3×3 k-mesh, bands at 57 k-points): 4.1 min on 32 vCPUs (AMD EPYC).", "Together these used 4.4 vCPU-hours."]}}